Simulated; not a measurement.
{"kind": "the pinning of a ferroelectric domain wall by a point defect", "material": "HfO₂", "phase": "the polar orthorhombic phase (Pca2₁), with its long axis a, its polar and spacer layers of oxygen stacked along b, and its polar axis c. Its non-polar parent is taken as the cubic fluorite", "condition": "on its own relaxed lattice", "wall": "180° wall on (010), with the tetragonal pattern kept and the polar layers in register", "domains": "B is A under the operation (−a,b,−c) about a cation's site of the cubic fluorite. The tetragonal pattern is the oxygen columns' alternating shift along a.", "route": "As the wall moves, each oxygen stays within its own tetrahedron of cations.", "defect": "Gd in place of Hf paired with a vacancy of O, with a charge of +1", "site": "at (0, 0, 0) and (0.25, −0.25, 0.25) of the non-polar parent's cell. The oxygen's site has 3 cation neighbours in A and 3 in B", "method": "Plane-wave PAW DFT at 0 K, with no applied field and no zero-point energy, in our DFT code, whose builds are named with the runs below. The main method is r²SCAN+rVV10, on whose forces the structures were relaxed. The periodic cell has 216 sites and two walls, and is 45 Å long. Its vectors are held at the clean cell's, midway through a step. The defect repeats every 7.3 Å along the wall, one to 53 Å², and every energy is for that area. A uniform background balances its charge, with no correction. Its images make a charged sheet, whose field can attract a wall that is more polarisable than a domain. One wall was put at 4 places, 5.0 Å apart. At each, the defect began on its own site, wherever the switching had carried that, and its diffusion wasn't searched. Deep in a domain the defect lies 13.2 Å or more from either wall. Each time DFT relaxed it, the learned potential PET-MAD then relaxed 11 shaken copies, and DFT tried the lowest other forms that it found, and those from the wall's other places, if any. PET-MAD also relaxed up to 22 starts each time with one nearby oxygen moved by about 1 Å. DFT tried up to three low forms from those, and any like forms from the other places, short of a hop, which lowered none of the structures. Switching carries one part of the defect along, and a wall that leaves it behind wasn't calculated. A wall's stated distance leaves out any slide or lean of under a fifth of a step. At its lowest place, the host's moves and any empty site count from a clean cell whose wall lies only about there, which can shift them by 0.1 Å or more. A climbing elastic band joins each place to the next. It began on the clean wall's path, and on another too where PET-MAD found a lower one from other orders of the moving rows. The values in r²SCAN, PBEsol, LDA and HSE06 are single points on the main method's structures, stretched to each one's own lattice, which tend to agree better than separate relaxations would. At this wall the LDA can favour the form halfway through a step, where it usually has no point. So its barriers, which count from a band's ends, can lie far under its highest climbs, as they did by 21 to 69% in three alloys that are rich in Zr. Our DFT code's energies are on a shifted 2×2×1 k-mesh, at a cutoff of 540 eV (510 in HSE06). Its search for lower electronic states was on for each of those points, which were closed shells, without spin. Gd's 4f shell is held in the core, as in a 3+ ion.", "numerical_checks": "For 55 cases in AlN, GaN and ZnO, a cell of 1.5 or 2 times the area, with longer columns, changed 54 bindings by 0.012 eV on average (7% of their mean size, and 0.15 eV at most, though some under 0.04 eV rose by half or more), and one by 0.22 eV, or 46% (GaN's N vacancy with a charge of +3, which took another form in the wider cell). But the barrier through the defect, less the clean wall's, fell in 46 of the 47 that have one, on average by about 100% of its mean size, and in nine enough to change its sign. For three defects in PbTiO₃, at 2.25 times the area, those two changes were 27% and 87%. For six at HfO₂'s Pbca wall, at twice the area, they were 7% and 104%, and for a charged vacancy the second changed sign. At another of HfO₂'s (010) walls three bindings fell by 8 to 38%, most for a charged vacancy that had held the wall partway through a step. So barriers, and such bindings, hold only for the cell that is named. Other walls of fluorites, and the niobates, hadn't been compared so. In 16 cases VASP's bindings on the same structures differed by 4% on average. Three times as many shaken copies changed none of 15 defects in AlN, HfO₂ and PbTiO₃ by over 1 meV, but shakes can miss a lower form altogether. Only fluorites can have had such starts, and the method says if they did. ", "lab_check": "No measured wall energy, barrier or binding energy was found for HfO₂ or ZrO₂, so these values are unchecked. Of the first twelve 180° walls calculated in Hf₀.₅Zr₀.₅O₂, the main method's lowest is the one that is locally Pbca, which is the one that has been imaged (PMC8814215). That is a weak test, since earlier calculations agree. A preprint's line scans find more La at two of HfO₂'s walls than in the domains (arXiv:2603.15041), and our mark, set beforehand, was that La paired with a vacancy binds by over 0.05 eV at more than half of the walls. It does so at four of the six that were calculated, one of them by only 0.07 eV, and the other two give no binding, since the vacancy hops. That too is weak, as it tests only a sign, and our rule for telling a hop was settled after those runs.", "doubts": ["Some of these results are doubtful; see the notes after them."], "frame": "The wall lies in the xy plane, with the domain A above it and B below, and a step moves it upwards, so that B grows. From the non-polar parent, A's cations are shifted against its anions towards +x, and B's towards −x, and at a 90° wall both towards +z as well. A row is a line of atoms along x.", "energy_deep_in_B_less_that_deep_in_A_eV": {"r²SCAN+rVV10": 0.093, "r²SCAN": 0.066, "PBEsol": 0.077, "LDA": 0.11, "HSE06": 0.074}, "clean_wall's_barrier_eV": {"r²SCAN+rVV10": 0.264, "r²SCAN": 0.282, "PBEsol": 0.234, "LDA": 0.191, "HSE06": 0.254}, "as_the_wall_passes": {"states": ["defect deep in A", "wall 8.2 Å below the pair's middle", "top of band 1", "wall 1.7 Å below the pair's middle, after a hop", "top of band 2", "wall 6.9 Å above the pair's middle", "defect deep in B"], "energies_eV": {"r²SCAN+rVV10": [0.0, 0.017, 0.153, -0.738, 0.408, 0.119, 0.093], "r²SCAN": [0.0, 0.016, 0.162, -0.681, 0.389, 0.094, 0.066], "PBEsol": [0.0, 0.015, 0.156, -0.633, 0.366, 0.103, 0.077], "LDA": [0.0, 0.015, 0.136, -0.704, 0.374, 0.134, 0.11], "HSE06": [0.0, 0.011, 0.121, -0.696, 0.363, 0.101, 0.074]}}, "in_r²SCAN+rVV10": {"clean_wall_energy_mJ_per_m2": 420, "single_domain": {"lattice_Å": {"a": 5.231, "b": 5.018, "c": 5.043}, "change_of_polarisation_as_the_wall_passes_by_Berry_phases_µC_per_cm2": 108.0}, "deep_in_A": {"Gd in place of Hf": {"distances_to_the_nearest_counter_ions_Å": [2.14, 2.15, 2.26, 2.29, 2.31, 2.35, 3.04, 3.34], "Bader_charge": 2.17}, "a vacancy of O": {"distances_of_the_nearest_counter_ions_from_the_empty_site_Å": [2.26, 2.33, 2.36, 3.24]}, "from_the_first_part_to_the_second_Å": [0.73, 1.89, -1.0], "furthest_move_of_a_host_atom": "Hf, by 0.30 Å"}, "deep_in_B": {"Gd in place of Hf": {"distances_to_the_nearest_counter_ions_Å": [2.18, 2.24, 2.28, 2.31, 2.32, 2.35, 2.35, 3.48], "Bader_charge": 2.2}, "a vacancy of O": {"distances_of_the_nearest_counter_ions_from_the_empty_site_Å": [2.33, 2.35, 2.37, 3.22]}, "from_the_first_part_to_the_second_Å": [1.82, 2.03, -1.7], "furthest_move_of_a_host_atom": "Hf, by 0.30 Å"}, "at_the_lowest_of_the_wall's_places": {"note": "The defect has left its named site here."}}, "from_the_last_filled_level_to_the_first_empty_one_on_the_k-mesh_deep_in_A_deep_in_B_and_at_the_lowest_place_eV": {"about": "The charged sheet bends the bands across this cell, which can narrow these by 1 eV or more, and in a squat cell its images can widen them. So they're neither the crystal's gap nor a lone defect's level.", "r²SCAN+rVV10": [2.94, 3.06, 3.97], "HSE06": [3.99, 4.09, 5.01], "with_the_walls_and_no_defect": {"r²SCAN+rVV10": 4.94, "HSE06": 6.09}}, "structure_in_r²SCAN+rVV10": {"about": "The atoms within 3.9 Å of the first-named part of the defect at the lowest of the wall's places, in Å from it. It has hopped there, and a vacancy's centre is still its old site.", "atoms": ["Gd 0.000 0.000 0.000", "O -1.433 -1.128 1.306", "O 1.326 1.318 1.416", "O 1.189 -1.500 1.394", "O -1.244 -1.622 -1.244", "O -1.673 1.221 -1.255", "O 1.372 -1.618 -1.189", "O 0.895 0.908 -2.097", "O -1.263 1.497 1.550", "O 3.165 0.970 -0.758", "Hf 2.568 -0.232 -2.258", "Hf -0.133 2.585 -2.437", "Hf 2.393 -0.040 2.638", "Hf -0.159 -2.337 2.704", "Hf -2.715 -0.235 -2.318", "Hf -2.505 -2.561 0.298", "Hf -2.487 2.630 0.269", "Hf -0.004 -2.643 -2.517", "Hf 2.557 -2.601 0.269", "Hf 2.539 2.671 0.298", "O 0.621 -0.560 3.609", "Hf -2.647 -0.015 2.596", "Hf -0.111 2.827 2.651"]}, "notes_on_the_results": {"doubts": ["In 1 of the 7 states, which are marked below, an atom has entered the vacancy's cage of counter-ions or gone over halfway to its site, or lies over 1.8 Å off the clean wall's path. Their energies include that hop, so no binding, barrier or difference between the domains is given that would rest on them.", "At 1 of its places the flat wall was no minimum, and all or part of it moved with no barrier."]}, "run_times": ["r²SCAN+rVV10 relaxation of the unit cell in our DFT code, with starts or steps proposed by the learned potential PET-MAD, and its Berry phases (12 atoms): 73 s on 8 vCPUs (AMD EPYC).", "r²SCAN+rVV10 relaxations and elastic bands of a clean wall in our DFT code, with starts or steps proposed by the learned potential PET-MAD (108 atoms): 2,751 s on 8 vCPUs (AMD EPYC).", "r²SCAN+rVV10 single points in our DFT code, with a search for lower electronic states (108 atoms): 905 s on 8 vCPUs (AMD EPYC).", "r²SCAN+rVV10 relaxations and elastic bands of the clean wall in the defect's cell, in our DFT code, with starts or steps proposed by the learned potential PET-MAD (216 atoms): 2,625 s on 32 vCPUs (AMD EPYC).", "r²SCAN+rVV10 relaxations of the defect with the wall at one place, in our DFT code, with starts or steps proposed by the learned potential PET-MAD, 6 runs (215 atoms): 518 to 1,553 s each on 16 vCPUs (AMD EPYC, Intel Xeon).", "r²SCAN+rVV10 relaxations in our DFT code, where the defect's forms at the wall's places differed, from each other's, 2 runs (215 atoms): 2,547 to 4,233 s each on 16 vCPUs (AMD EPYC, Intel Xeon).", "a search by the learned potential PET-MAD for forms of the defect with one anion moved far, and r²SCAN+rVV10 relaxations in our DFT code of any low ones, 6 runs: 174 to 366 s each on 16 vCPUs (AMD EPYC, Intel Xeon).", "r²SCAN+rVV10 elastic bands of one step of the wall, in our DFT code, with starts or steps proposed by the learned potential PET-MAD, 2 runs (215 atoms): 4,222 to 4,875 s each on 16 vCPUs (AMD EPYC, Intel Xeon).", "r²SCAN+rVV10 single points in our DFT code, with a search for lower electronic states, 2 runs (215 to 216 atoms): 1,195 to 4,563 s each on 16 vCPUs (AMD EPYC, Intel Xeon).", "r²SCAN relaxation of the unit cell in our DFT code, with starts or steps proposed by the learned potential PET-MAD, and its Berry phases (12 atoms): 61 s on 8 vCPUs (AMD EPYC).", "r²SCAN single points in our DFT code, with a search for lower electronic states, 2 runs (215 to 216 atoms): 1,281 to 1,818 s each on 16 vCPUs (AMD EPYC).", "PBEsol relaxation of the unit cell in our DFT code, with starts or steps proposed by the learned potential PET-MAD, and its Berry phases (12 atoms): 63 s on 8 vCPUs (AMD EPYC).", "PBEsol single points in our DFT code, with a search for lower electronic states, 2 runs (215 to 216 atoms): 302 to 2,686 s each on 16 vCPUs (AMD EPYC, Intel Xeon).", "LDA relaxation of the unit cell in our DFT code, with starts or steps proposed by the learned potential PET-MAD, and its Berry phases (12 atoms): 55 s on 8 vCPUs (AMD EPYC).", "LDA single points in our DFT code, with a search for lower electronic states, 2 runs (215 to 216 atoms): 310 to 1,615 s each on 16 vCPUs (AMD EPYC, Intel Xeon).", "HSE06 relaxation of the unit cell in our DFT code, with starts or steps proposed by the learned potential PET-MAD (12 atoms): 63 s on 8 vCPUs (AMD EPYC).", "HSE06 single points in our DFT code, with a search for lower electronic states (216 atoms): 168 s on one H200.", "HSE06 single points in our DFT code, with a search for lower electronic states (215 atoms): 25,497 s on 32 vCPUs (Intel Xeon)."]}